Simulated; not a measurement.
{"formula": "Au8Zn5Ga", "space_group": "I-4", "property": "orbital make-up of the electronic states", "method": {"name": "r²SCAN, with Löwdin's projections of the states", "program": "our DFT code", "known_error": "In our tests on 61 crystals, our DFT code and VASP agreed within 0.05 eV on a centre and 1 point on a share nine times in ten, but another choice of orbitals often changes a share by 10 to 60% of itself, and typically moves a centre by 0.1 eV, or by 0.3 for an early metal's d and 0.7 for a metal's p."}, "notes": ["Our DFT code projects the states on free atoms' orbitals, made orthogonal by Löwdin's method, and our own script averages over energy, so counts and shares are approximate.", "A shell's centre is the mean energy of the middle 80% of its filled states, over all its element's atoms, and its marks are the means around their 10% and 90% points. Its count includes its share of the bonds, so a formally empty shell has one too.", "In our tests against measurement (in arXiv:1505.05245 and arXiv:2007.11150), r²SCAN put the d states of Zn and Cd 1.6 to 3.2 eV too high.", "Energies are from the Fermi level, and states are counted down to −12 eV, or −17 for Zn 3d, Ga 4s and Ga 4p. A shell may have gaps between its marks, so its centre is a mean and needn't be a level. Weight in a distant band can pull a mark far out, and the centre too.", "Densities of states are of both spins, and are converged to about 5%, except beside narrow peaks and in dips. Those at the Fermi level are averaged over about 0.1 eV, so beside a steep edge they take in its tail.", "These states are calculated without spin–orbit coupling, which would split Au 5d."], "caution": "Some of these results are doubtful; see the notes after them.", "values": {"filled_shells": {"Au 5d": {"electrons_per_atom": 9.8, "centre_eV": -4.74, "lower_mark_eV": -6.6, "upper_mark_eV": -3.2}, "Zn 3d": {"electrons_per_atom": 10.0, "centre_eV": -7.7, "lower_mark_eV": -8.0, "upper_mark_eV": -6.6}, "Ga 4s": {"electrons_per_atom": 1.6, "centre_eV": -6.21, "lower_mark_eV": -9.3, "upper_mark_eV": -1.0}, "Ga 4p": {"electrons_per_atom": 2.5, "centre_eV": -3.92, "lower_mark_eV": -7.6, "upper_mark_eV": -0.6}}, "states_at_the_fermi_level_per_eV_per_atom": 0.29, "mean_states_per_eV_per_atom_in_ranges_from_the_fermi_level": {"−1.5 to 0 eV": 0.29, "−0.3 to 0 eV": 0.31, "0 to 0.3 eV": 0.25, "0 to 1.5 eV": 0.31}, "shares_at_the_fermi_level_percent": {"Au 5d": 13, "Ga 4p": 10, "Ga 4s": 3, "Zn 3d": 1, "the rest": 74}, "states_at_the_fermi_level_per_eV_per_atom_of_its_element": {"Au 5d": 0.066, "Zn 3d": 0.007, "Ga 4s": 0.11, "Ga 4p": 0.39}}, "structure": {"cell": {"a": 7.611, "c": 8.258}, "sites": [["Au", "8g", 0.0716, 0.3288, 0.934], ["Au", "8g", 0.096, 0.1698, 0.2676], ["Zn", "2a", 0, 0, 0], ["Zn", "8g", 0.12, 0.2236, 0.5908], ["Ga", "2c", 0, 0.5, 0.25]], "relaxed_in": "r²SCAN", "starting_structure": "a calculated one from the Alexandria database"}, "ground_state": {"method": "r²SCAN", "program": "our DFT code", "energy_above_hull_meV_per_atom": 87, "magnetic_order": "none"}, "notes_on_the_results": {"notes": ["Within 1.5 eV of the Fermi level the density of states, per eV and atom and averaged over about 0.1 eV, is highest (0.36) at +0.60 eV. Within 1.5 eV of the Fermi level it is lowest (0.24) at +0.20 eV.", "The rest of the states lies in shells that aren't named, such as most elements' outer s, or in no orbital, as between the atoms. At the Fermi level it is so large that the named shells are a poor description. Most metals' empty p shells aren't projected on, so their neighbours' counts and shares take in part of that weight."]}, "run_times": {"this_property": ["Our DFT code, r²SCAN single point with density of states (14 atoms, 7×7×7 k-mesh, 12×12×12 k-mesh for the density of states): 3.3 min on 16 vCPUs (Intel Xeon)."]}}